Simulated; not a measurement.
{"formula": "SrMg2Zn4", "space_group": "I4/mmm", "property": "optical response and colour of a metal", "method": {"name": "r²SCAN", "program": "dft", "known_error": "In our tests on 21 metals, its reflectance near 633 nm missed the measured one by 4 percentage points in the median, but by 19 to 28 in copper, TiN and AuAl₂, and in an earlier test by 38 in VN."}, "notes": ["The spectrum is that of independent particles, without local fields or spin–orbit coupling. The free electrons' damping isn't calculated, but taken as 0.1 eV. The transitions between bands are smeared by 0.1 eV, and their lifetimes, which would smooth peaks and dips, are left out.", "A reflectance is a flat surface's at normal incidence, and the colour is that of its mirror reflection in daylight. They and ε are means over polarisations. The film is free-standing and has that mean ε, and the sunlight is AM1.5G. The sphere is far smaller than the wavelength, and a value for a range is a mean over photon energy.", "The lowest plasmon is taken as the first energy at which ε₁ rises through zero with an ε₂ under 2, or under 5 if that zero is sharp. The strongest peak of energy loss can lie far higher. Over 8 eV ε₁ often grazes zero, so the plasmon can be many eV wide, and another zero could have counted. Its energy hasn't been tested against measurement."], "structure": {"cell": {"a": 6.975, "c": 5.714}, "sites": [["Sr", "2a", 0, 0, 0], ["Mg", "4d", 0, 0.5, 0.25], ["Zn", "8h", 0.3183, 0.3183, 0]], "relaxed_in": "r²SCAN", "starting_structure": "a calculated one from the Open Quantum Materials Database"}, "values": {"unscreened_plasma_energy_of_free_electrons_eV": 4.88, "least_unscreened_plasma_energy_over_polarisations_eV": 4.8, "polarisation_of_plasmon_and_onset": "none, as they are those of the mean ε", "lowest_plasmon_eV": 11.59, "interband_onset_eV": null, "reflectance_percent": {"450 nm": 75, "550 nm": 75, "633 nm": 73, "650 nm": 73}, "permittivity_at_633_nm": {"ε1": -19, "ε2": 30}, "interband_ε2": {"0.5 eV": 30, "0.75 eV": 46, "1 eV": 46, "1.25 eV": 53, "1.5 eV": 56, "2 eV": 29, "3 eV": 9.4, "5 eV": 1.9}, "plasmonic_quality_−ε1/ε2_at_633_nm": 0.63, "colour_CIELAB": {"L*": 89, "a*": -2, "b*": 0, "C*": 2}, "sunlight_absorbed_by_an_opaque_piece_percent": 28, "daylight_through_a_10_nm_film_percent": 14, "width_of_hyperbolic_range_eV": 0.0, "absorption_of_a_small_sphere_in_water_um2_per_um3": {"400 to 700 nm": 10, "700 to 1350 nm": 2.7}, "mean_interband_ε2_from_800_to_2500_nm": 47}, "ground_state": {"method": "r²SCAN", "program": "dft", "energy_above_hull_meV_per_atom": 4, "magnetic_order": "none"}, "notes_on_the_results": {"notes": ["The free electrons' plasma energy is 4.88 eV (4.8 across c and 5.0 along c). The mean ε₁ first rises through zero at 0.77 eV, but with an ε₂ of 50 that is too damped to count as a plasmon. The lowest zero that is sharp, or has little loss, is the plasmon at 11.59 eV.", "Up to 8 eV, the mean ε₂ of the transitions between bands has a local peak of 57 at 1.4 eV. It is already over 1 at 0.3 eV, the lowest energy that is looked at, so no onset is given. A clear window, in which it stays under 1 just above the plasmon, is looked for only where the plasmon lies under 5 eV.", "At 633 nm, depending on the polarisation, it reflects 74% across c and 71% along c, a contrast of 3 points.", "The absorption of a small sphere of it in water has no strong, clear peak between 0.5 and 5 eV, but rises to 240 μm² per μm³ by 5 eV. The sphere's plasmon needs ε₁ near −3.5 and a small ε₂.", "From 0.65 eV to 1.40 eV, ε₁ is negative for one polarisation and positive for another. But to count as hyperbolic it has to be larger in size than ε₂ in both, and no such range is 0.05 eV wide. Within that stretch it comes nearest at 0.84 eV, where ε is 9.3 + 43i across c and −11 + 54i along c."]}, "run_times": {"this_property": ["r²SCAN single point with independent-particle optics (7 atoms, 8×8×8 k-mesh, 46 empty bands): 5.0 min on 4 vCPUs (AMD EPYC)."]}}